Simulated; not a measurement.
{"formula": "La3Mg7Zn4", "space_group": "C2/m", "property": "orbital make-up of the electronic states", "method": {"name": "r²SCAN, with Löwdin's projections of the states", "program": "our DFT code", "known_error": "In our tests on 61 crystals, our DFT code and VASP agreed within 0.05 eV on a centre and 1 point on a share nine times in ten, but another choice of orbitals often changes a share by 10 to 60% of itself, and typically moves a centre by 0.1 eV, or by 0.3 for an early metal's d and 0.7 for a metal's p."}, "notes": ["Our DFT code projects the states on free atoms' orbitals, made orthogonal by Löwdin's method, and our own script averages over energy, so counts and shares are approximate.", "A shell's centre is the mean energy of the middle 80% of its filled states, over all its element's atoms, and its marks are the means around their 10% and 90% points. Its count includes its share of the bonds, so a formally empty shell has one too.", "In our tests against measurement (in arXiv:1505.05245 and arXiv:2007.11150), r²SCAN put the d states of Zn and Cd 1.6 to 3.2 eV too high.", "Energies are from the Fermi level, and states are counted down to −12 eV, or −17 for La 5d and Zn 3d. A shell may have gaps between its marks, so its centre is a mean and needn't be a level. Weight in a distant band can pull a mark far out, and the centre too.", "Densities of states are of both spins, and are converged to about 5%, except beside narrow peaks and in dips. Those at the Fermi level are averaged over about 0.1 eV, so beside a steep edge they take in its tail.", "The d shell of La is wide enough to take in part of the neighbours' states, so its weight in the filled states and at the Fermi level can be too high.", "The f shell of La is empty in the free atom, so its count is mixed in from other states, and its weight in the filled states and at the Fermi level depends much on the projection."], "caution": "Some of these results are doubtful; see the notes after them.", "structure": {"cell": {"a": 17.232, "b": 4.771, "c": 9.641, "beta": 123.09}, "sites": [["La", "2a", 0, 0, 0], ["La", "4i", 0.2997, 0, 0.2866], ["Mg", "2c", 0, 0, 0.5], ["Mg", "4i", 0.1598, 0, 0.4312], ["Mg", "4i", 0.3305, 0, 0.9751], ["Mg", "4i", 0.4945, 0, 0.693], ["Zn", "4i", 0.131, 0, 0.8477], ["Zn", "4i", 0.3431, 0, 0.7142]], "relaxed_in": "r²SCAN", "starting_structure": "a calculated one from the Alexandria database"}, "values": {"filled_shells": {"La 5d": {"electrons_per_atom": 3.1, "centre_eV": -1.41, "lower_mark_eV": -4.2, "upper_mark_eV": -0.2}, "La 4f": {"electrons_per_atom": 0.1, "centre_eV": -0.91, "lower_mark_eV": -3.0, "upper_mark_eV": -0.1}, "Zn 3d": {"electrons_per_atom": 10.0, "centre_eV": -7.16, "lower_mark_eV": -7.2, "upper_mark_eV": -7.1}}, "states_at_the_fermi_level_per_eV_per_atom": 0.69, "mean_states_per_eV_per_atom_in_ranges_from_the_fermi_level": {"−1.5 to 0 eV": 0.6, "−0.3 to 0 eV": 0.76, "0 to 0.3 eV": 0.55, "0 to 1.5 eV": 0.54}, "shares_at_the_fermi_level_percent": {"La 5d": 50, "La 4f": 4, "the rest": 46}, "states_at_the_fermi_level_per_eV_per_atom_of_its_element": {"La 5d": 1.62, "La 4f": 0.11, "Zn 3d": 0.007}}, "ground_state": {"method": "r²SCAN", "program": "our DFT code", "energy_above_hull_meV_per_atom": 35, "magnetic_order": "ferromagnetic", "kind_of_order_is_decided_in_this_method": false}, "notes_on_the_results": {"notes": ["Within 1.5 eV of the Fermi level the density of states, per eV and atom and averaged over about 0.1 eV, is highest (0.83) at the upper end of that range. Within 1.5 eV of the Fermi level it is lowest (0.33) at the lower end of that range.", "The rest of the states lies in shells that aren't named, such as most elements' outer s, or in no orbital, as between the atoms. At the Fermi level it is so large that the named shells are a poor description. Most metals' empty p shells aren't projected on, so their neighbours' counts and shares take in part of that weight.", "The remaining notes are on the crystal's structure and ground state.", "The magnetic order is undecided, since no order with opposed spins was tried. DFT often gives a metal weak moments that the real one lacks, so this one's may not be real."]}, "run_times": {"this_property": ["Our DFT code, r²SCAN single point with density of states (14 atoms, 8×8×8 k-mesh, 15×15×15 k-mesh for the density of states, spin-polarised): 6.7 min on 16 vCPUs (AMD EPYC)."]}}